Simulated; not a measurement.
{"formula": "K4IBr2Cl", "space_group": "Imma", "property": "effective masses", "method": {"name": "r²SCAN+rVV10 without spin–orbit coupling or phonons, as the bare bands' conductivity masses, averaged over each edge's carriers at 300 K", "program": "The DFT code and BoltzTraP2 26.3.1", "known_error": "In our tests against HSE06 with spin–orbit coupling, r²SCAN's mean masses were 8% off for the electrons of 12 semiconductors and 13% off for the holes of nine, which were mostly too light."}, "notes": ["A carrier's mass is the harmonic mean over directions.", "The distance to the next band is the least at one k-point, among the states within 0.1 eV of the edge.", "Spin–orbit coupling on its heavy atoms can change the masses markedly.", "The remaining notes are on the crystal's structure and ground state.", "The gap of a halide in r²SCAN+rVV10 is typically 25 to 35% too narrow, by our tests.", "With spin–orbit coupling a gap in r²SCAN+rVV10 is usually too narrow, so it needn't be nearer the real one than the gap without."], "structure": {"cell": {"a": 9.333, "b": 9.329, "c": 13.196}, "sites": [["K", "8h", 0, 0.0123, 0.7455], ["K", "8i", 0.2421, 0.25, 0.5058], ["I", "4c", 0.25, 0.25, 0.25], ["Br", "4a", 0, 0, 0], ["Br", "4d", 0.25, 0.25, 0.75], ["Cl", "4b", 0, 0, 0.5]], "relaxed_in": "r²SCAN+rVV10", "starting_structure": "a calculated one from the Alexandria database"}, "values": {"electron_mass_mₑ": 0.4, "electron_masses_by_direction_mₑ": {"along b": 0.39, "along c": 0.39, "along a": 0.4}, "electron_density_of_states_mass_mₑ": 0.39, "effective_density_of_conduction_states_at_300_K_per_cm3": 6.1e+18, "conduction_bottom_at": "Γ", "distance_to_the_next_conduction_band_eV": 0.96, "hole_mass_mₑ": 2.4, "hole_masses_by_direction_mₑ": {"along a": 0.84, "along b": 28, "along c": 29}, "hole_density_of_states_mass_mₑ": 4.1, "effective_density_of_valence_states_at_300_K_per_cm3": 2.1e+20, "valence_top_at": "Γ", "distance_to_the_next_valence_band_eV": 0.09}, "ground_state": {"method": "r²SCAN+rVV10", "program": "dft", "energy_above_hull_meV_per_atom": 20, "magnetic_order": "none"}, "run_times": {"this_property": ["r²SCAN+rVV10 single point with band energies, 5 runs (16 atoms, 16 k-points): from 7 s (bands at 27 k-points) to 84 s (bands at 207 k-points) on 16 vCPUs (Intel Xeon), summing to 3.3 min.", "r²SCAN+rVV10 single point with band energies (16 atoms, 16 k-points, bands at 4 k-points): 10 s on 4 vCPUs (Intel Xeon).", "BoltzTraP2, band interpolation and Boltzmann transport (16 atoms, 7 bands, 371 irreducible k-points): 11 s on 4 vCPUs (AMD EPYC).", "Together these used 54 vCPU-minutes."]}}